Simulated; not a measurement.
{"formula": "W3Se4S2", "space_group": "P-6m2", "property": "point defect", "of": {"defect": "S vacancy"}, "method": {"name": "r²SCAN+rVV10 supercell at one k-point, searched from several starting structures in PBEsol, corrected for its size, and set against HSE06's band edges", "program": "VASP 6.6.1, with our DFT code for the band edges and the permittivity, and pydefect 0.10.1 for the correction", "known_error": "Seven anion vacancies' levels were 0.6 eV from measured ones on average; formation energies were 0.5 eV off for Schottky and Frenkel pairs, nearly all in halides, and a like calculation of neutral oxygen vacancies was 0.8 eV off."}, "notes": ["Charges from +2 to −2 were calculated, in a supercell of 81 atoms whose images lie 9.8 Å apart. There, at one mean-value k-point, away from Γ, VASP relaxed nine defect structures with PBEsol, and then, with r²SCAN+rVV10, the best at each charge that the defect held. A relaxation stops, often at its first step in the second functional, once it is predicted to gain under 4 meV more in the first or 8 meV in the second, and that gain is counted. One that runs out of steps may have up to 50 meV left. The size correction (after Kumagai and Oba) uses a static permittivity of 5.3 to 13.9 by axis.", "The remaining notes are on the crystal's structure and ground state.", "With spin–orbit coupling a gap in r²SCAN+rVV10 is usually too narrow, so it needn't be nearer the real one than the gap without."], "caution": "Some of these results are doubtful; see the notes after them.", "structure": {"cell": {"a": 3.253, "c": 20.001}, "sites": [["W", "1a", 0, 0, 0], ["W", "2h", "1/3", "2/3", 0.3197], ["Se", "2g", 0, 0, 0.2356], ["Se", "2g", 0, 0, 0.4038], ["S", "2h", "1/3", "2/3", 0.0768]], "relaxed_in": "r²SCAN+rVV10", "starting_structure": "a calculated one from the Alexandria database"}, "values": {"host_band_gap_eV": 1.07, "stable_charges": [0, -1], "further_charges_may_be_stable": true, "transition_levels": [{"charges": "0/-1", "above_valence_band_eV": 0.9, "below_conduction_band_eV": 0.18}], "formation_energy_with_fermi_level_at_valence_band_top_eV": {"0": 2.34, "-1": 3.24, "-2": 4.92}, "formation_energy_with_fermi_level_in_mid_gap_eV": 2.34, "growth_for_these_energies": {"favours_the_defect": "most", "chemical_potentials_from_elements_at_0_K_eV": {"S": -1.38}, "in_equilibrium_with": ["the phases into which the crystal would decompose, in its place", "elemental W", "solid WS₂ from the Materials Project"]}, "opposite_growth": {"chemical_potentials_from_elements_at_0_K_eV": {"S": -0.45}, "in_equilibrium_with": ["the phases into which the crystal would decompose, in its place", "elemental Se", "solid WS₂ from the Materials Project", "solid WSe₂ from the Materials Project"], "adds_to_formation_energy_eV": 0.92}, "unpaired_electrons": {"0": 0, "-1": 1}, "capture_of_a_carrier": {"charge_before": -1, "captures": "hole", "zero_phonon_line_eV": 0.9, "relaxation_energy_eV": 0.1, "mean_phonon_energy_meV": 22, "huang_rhys_factor": 4.3, "classical_barrier_to_nonradiative_capture_eV": 1.67, "emission_peak_if_radiative_eV": 0.8, "emission_width_at_300_K_eV": 0.17}}, "ground_state": {"method": "r²SCAN+rVV10", "program": "our DFT code", "energy_above_hull_meV_per_atom": 21, "magnetic_order": "none"}, "notes_on_the_results": {"notes": ["The perfect crystal gains by a distortion that a defect or a carrier set off in another calculation, so it is probably unstable at 0 K, and these numbers are for the undistorted form.", "Aligned by the mean electrostatic potential, HSE06's valence-band top lies 0.21 eV below r²SCAN+rVV10's, and its conduction-band bottom 0.10 eV above r²SCAN+rVV10's, whose gap is 0.77 eV with the supercell's settings. These values leave out spin–orbit coupling, which narrows the ground state's gap by 0.14 eV. Unless it is said below, a deep level stays put while those edges move, so its depth changes by that edge's shift.", "At a charge of 0, its 3 nearest W (at first 2.43 Å away) move about 0.05 Å inwards. At a charge of −1, with one unpaired electron and 55% of the atoms' spin on one W, its 3 nearest W (at first 2.43 Å away) move by under 0.05 Å on average.", "These energies put the crystal 21 meV per atom above its competing phases of other formulas, which is within the functional's error, so it is taken as level with them, which narrows the chemical potentials' range or fixes them.", "At a charge of −1 the defect can capture a hole from the valence-band top, which frees 0.90 eV. The atoms then move, by 1.8 amu^½ Å in mass-weighted distance, and give 0.10 eV to phonons, so the emission peaks at 0.80 eV. By the forces that set off that motion, the phonons' mean energy is 22 meV, and so the Huang–Rhys factor is 4.3. That makes the band 0.11 eV wide at half its height in the cold, and 0.17 eV at 300 K. The two states' parabolas cross 1.7 eV up, which is the classical barrier to capture without light. Any error in HSE06's gap passes into these energies. Stiff modes rule the phonons' mean energy, so the Huang–Rhys factor is a lower bound. In our tests in GaN, this method's emission peaks were 0.15 to 0.9 eV too low.", "With the Fermi level at the valence-band top, Se on S's site and a distant vacancy of Se together cost 0.5 eV less, so there this vacancy may turn into such a pair.", "At a charge of −2, where it isn't stable, the last carriers may be the band's own, which only so small a cell holds near the defect.", "The remaining notes are on the crystal's structure and ground state.", "At its size, the gap in r²SCAN+rVV10 is typically 20 to 40% too narrow, by our tests, and can be under half the real one."]}, "run_times": {"this_property": ["Our DFT code, r²SCAN single point, 2 runs (9 atoms): 12 s (98 k-points) and 19 s (288 k-points) on 4 vCPUs (AMD EPYC).", "Our DFT code, r²SCAN single point with band energies, 3 runs (9 atoms, 200 k-points): from 18 s (bands at 6 k-points) to 24 s (bands at 79 k-points) on 4 vCPUs (AMD EPYC), summing to 65 s.", "Our DFT code, HSE06 single point with band energies (9 atoms, 128 k-points, bands at 3 k-points): 1.8 min on 16 vCPUs (Intel Xeon).", "Our DFT code, HSE06 single point (9 atoms, 128 k-points): 55 s on 16 vCPUs (Intel Xeon).", "Our DFT code, r²SCAN single point with band energies (9 atoms, 162 k-points, bands at 4 k-points): 13 s on 4 vCPUs (Intel Xeon).", "Our DFT code, r²SCAN DFPT Γ-point phonons, permittivity and Born charges with their ground state (9 atoms, 200 k-points, further k-points of its own for the field's response): 65 s on 16 vCPUs (Intel Xeon).", "pydefect, finite-size charge corrections, 10 runs: 2 to 4 s each on 4 vCPUs, summing to 26 s.", "Its runs, timed or not, include those on the perfect crystal, and any on an element, but not those behind its hull of competing phases."]}}